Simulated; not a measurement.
{"formula": "LiN2HO6", "space_group": "C2/c", "property": "band gap", "method": {"name": "HSE06, without phonons or spin–orbit coupling, but for the values that name the coupling", "program": "dft", "known_error": "In our tests on crystals other than halides to which it gave 4 to 6 eV, HSE06 missed 14 measured band gaps by 0.4 eV on average, nearly always too narrow, and 28 edges of absorption by as much, either way."}, "notes": ["The nitrate ion also absorbs light near 4.1 eV, by an excitation within the ion, which a band gap leaves out (in water at 303 nm: Holliman et al., 2017, Sci. Rep. 7, 11105).", "Coordinates of k are in the reciprocal axes of the conventional cell."], "caution": "The crystal's structure or ground state is in some doubt; see the notes after the results.", "values": {"band_gap_eV": 5.2, "gap_type": "direct", "valence_top_at": "zone-boundary point k = (0, 1, 0)", "conduction_bottom_at": "zone-boundary point k = (0, 1, 0)", "least_direct_gap_eV": 5.2, "band_gap_with_spin_orbit_eV": 5.2}, "structure": {"cell": {"a": 8.861, "b": 8.869, "c": 5.98, "beta": 112.05}, "sites": [["Li", "4e", 0, 0.196, 0.25], ["N", "8f", 0.22, 0.0941, 0.7655], ["H", "4e", 0, 0.8205, 0.25], ["O", "8f", 0.1028, 0.1933, 0.6643], ["O", "8f", 0.1403, 0.3666, 0.1903], ["O", "8f", 0.1822, 0.0326, 0.3079]], "relaxed_in": "r²SCAN", "starting_structure": "a calculated one from the Alexandria database"}, "ground_state": {"method": "r²SCAN", "program": "dft", "energy_above_hull_meV_per_atom": 56, "band_gap_eV": 3.67, "magnetic_order": "none"}, "notes_on_the_results": {"notes": ["Spin–orbit coupling doesn't change the gap in r²SCAN on this structure, and so is taken not to change HSE06's.", "The remaining notes are on the crystal's structure and ground state.", "Started from a learned potential's guess instead, DFT relaxes the crystal into another form, with space group C2/c and 11.17 Å³ per atom, which is 7 meV per atom lower, and which the energy above the hull doesn't count."]}, "run_times": {"this_property": ["HSE06 single point with band energies (20 atoms, 36 k-points, bands at 4 k-points): 19 s on 16 vCPUs (Intel Xeon).", "r²SCAN+SOC single point with band energies (20 atoms, 45 k-points, with a search for the band edges over many further k-points): 12 s on 16 vCPUs (Intel Xeon).", "Together these used 8.3 vCPU-minutes.", "Of these, the runs added for a study of the band edges with spin–orbit coupling (methods run: r²SCAN+SOC) used 3.2 vCPU-minutes.", "A calculation may also rest on runs that weren't added for it."]}}